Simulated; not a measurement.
{"formula": "Y5Pb3", "space_group": "P6_3/mcm", "property": "relaxed structure and ground state", "method": {"name": "revPBE", "program": "dft", "in_general": "The crystal is relaxed with density functional theory in a plane-wave PAW code, using revPBE, a GGA functional, with spin. DFT starts from a learned potential's guess (PET-MAD or PET-OMat) where that lies near the starting structure, and from the starting structure too where the guess goes far. A few collinear magnetic orders are tried wherever a moment survives, and the relaxation keeps the starting symmetry unless such an order lowers it. All this is at 0 K, for perfectly ordered crystals, without zero-point energy, spin–orbit coupling, a Hubbard U or long-range dispersion forces."}, "structure": {"cell": {"a": 9.131, "c": 6.712}, "sites": [["Y", "4d", "1/3", "2/3", 0], ["Y", "6g", 0.2378, 0, 0.25], ["Pb", "6g", 0.6055, 0, 0.25]], "relaxed_in": "revPBE", "starting_structure": "a calculated one from the Materials Project", "before_relaxation": {"space_group": "P6_3/mcm", "cell": {"a": 9.034, "c": 6.658}, "sites": [["Y", "4d", "1/3", "2/3", 0], ["Y", "6g", 0.2389, 0, 0.25], ["Pb", "6g", 0.6065, 0, 0.25]]}}, "values": {"volume_Å3_per_atom": 30.29, "density_g_per_cm3": 7.31, "formation_energy_eV_per_atom": -0.575, "band_gap_eV": 0.0, "magnetic_order": "none"}, "notes_on_the_results": {"notes": ["Relaxed Y₅Pb₃: space group P6_3/mcm, 16 atoms in the primitive cell, 30.29 Å³ per atom, 7.31 g/cm³", "Neighbours: Y1 has 6 Pb at 3.27 Å and 8 Y (2 at 3.36 and 6 at 3.94 Å). Y2 has 5 Pb (2 at 3.14, 1 at 3.36 and 2 at 3.65 Å) and 10 Y (2 at 3.76, 4 at 3.94 and 4 at 4.00 Å). Pb has 9 Y at 3.14 to 3.65 Å. The shortest Pb–Pb distance is 3.87 Å.", "Formation energy: −0.575 eV per atom, from hcp Y (space group P6_3/mmc) and fcc Pb (space group Fm-3m).", "Magnetism: no moments. No lower state came from starting with parallel or opposed spins.", "Band gap (revPBE): none, so it is a metal. The density of states at the Fermi level, averaged over about 0.1 eV, is 0.61 per eV per atom."]}, "run_times": {"this_calculation": ["revPBE single point, 9 runs (16 atoms): from 15 s (96 k-points, light settings) to 34 s (96 k-points, spin-polarised, light settings) on 4 vCPUs (AMD EPYC), summing to 3.6 min.", "revPBE single point, 2 runs (32 atoms, 48 k-points, spin-polarised, light settings): 16 to 24 s each on 16 vCPUs (AMD EPYC).", "revPBE relaxation (16 atoms, 96 k-points, 5 steps): 6 s on 16 vCPUs (AMD EPYC).", "revPBE single point with band energies (16 atoms, 150 k-points, bands at 68 k-points): 9 s on 16 vCPUs (AMD EPYC).", "Together these used 29 vCPU-minutes."]}}